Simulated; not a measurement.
{"material": "amorphous Ta₀.₇Ca₀.₃O₁.₄₉N₀.₃₇ on GaN", "family": "amorphous insulators on GaN and silicon carbide", "design": {"channel": "GaN", "host": "Ta", "guest": "Ca", "share": 0.3, "nitrogen": 0.2}, "what": "one periodic stack of amorphous Ta₀.₇Ca₀.₃O₁.₄₉N₀.₃₇ and GaN(0001), with two interfaces", "formula": "Ca11Ga120Ta26H18N136O61", "method": "Quenched from the melt with the learned potential PET-MAD, and partly relaxed in r²SCAN with the channel's inner planes held. The barriers use this stack's line-up, HSE06 edges for the channel, and dielectric-dependent PBE0 edges for the vibrating glass. The channel is two mirrored halves, whose backs are capped with hydrogen and face each other across a gap.", "check_against_measurements": {"summary": "Barriers for holes were compared with 18 photoemission values from three groups, mostly of simple oxides on GaN. A change of insulator within one group's values was 0.63 eV off, against 1.03 eV for predicting no change, but among the metal oxides alone it was hardly better than predicting no change. Barriers for electrons failed the same check (1.6 eV off, no better than no change), and oxynitrides, the interface's own dipole and the other properties are unchecked.", "properties": {"barrier for holes": {"bar": "missed, with an error in a change of 0.63 eV, where 0.5 was allowed and predicting no change gives 1.03", "least_change_taken_as_resolved": "0.65 eV"}}, "failed": {"barrier for electrons": "an error in a change of 1.63 eV, against a bar of 0.50 and 1.60 for predicting no change"}}, "known_limit": "Against 12 measured cases on GaN and SiC, ten of this method's conduction edges were within about 0.8 eV, as often high as low. MgO's was about 3 eV too low, and that of an oxide of Al and Ti 1.5 eV too high. So a change in the barrier for electrons between insulators was no better than predicting none.", "caveats": ["By our own rule, a cell is partly crystallised if its cations' strongest Bragg peak is over half a perfect crystal's. Glassy ones have 0.15 to 0.4 of it, and some lie between.", "The hybrid's gaps of these glasses can miss those of real films by about 2 eV either way. Silica's is 9.9 eV against a measured 8.9 (Afanas'ev and Stesmans, 2000), and MgO's barriers on GaN are 2.3 eV for holes and 0.1 for electrons, against a measured 1.2 and 2.8 (Supardan and colleagues, 2019)."], "against_photoemission": "This very pair wasn't compared. In the check's Ta₂O₅ on GaN, the insulator's conduction edge over the channel's valence edge is 0.78 eV above one group's measured value, and the barrier for holes is 0.44 eV above one group's measured value. Nitrogen moves the valence edge, and this design may miss by another amount.", "quench_ps": 13.8, "partly_crystallised": false, "strongest_bragg_peak_of_the_cations": 0.375, "barriers_ev": {"electrons": 1.208, "holes": 0.246}, "r2scan_gap_at_one_k_point_ev": 2.077, "largest_force_left_ev_angstrom": 0.217, "structure_from_learned_potential": {"lattice_angstrom": [[9.567, 5.524, 0.0], [-9.567, 5.524, 0.0], [0.0, 0.0, 46.23]], "sites_fractional": [["Ga", 0.0007, 0.5034, 0.6069], ["Ga", 0.1669, 0.8351, 0.6054], ["Ga", 0.0019, 0.0042, 0.607], ["Ga", 0.1649, 0.3352, 0.6074], ["Ga", 0.3331, 0.6717, 0.6055], ["Ga", 0.3346, 0.1725, 0.6063], ["Ga", 0.4968, 0.5058, 0.6086], ["Ga", 0.6689, 0.8389, 0.6062], ["Ga", 0.5027, 0.0038, 0.6055], ["Ga", 0.6695, 0.3389, 0.605], ["Ga", 0.8296, 0.671, 0.6127], ["Ga", 0.8366, 0.1713, 0.6046], ["N", 0.1661, 0.6693, 0.5925], ["N", 0.3344, 0.004, 0.5934], ["N", 0.1666, 0.1702, 0.5926], ["N", 0.3302, 0.5016, 0.5934], ["N", 0.5029, 0.8379, 0.5921], ["N", 0.5016, 0.3412, 0.5938], ["N", 0.6671, 0.6695, 0.5946], ["N", 0.8349, 0.0029, 0.5927], ["N", 0.6688, 0.17, 0.5917], ["N", 0.8363, 0.5105, 0.5945], ["N", 0.9969, 0.8332, 0.5942], ["N", 0.0016, 0.3376, 0.5923], ["Ga", 0.1665, 0.6667, 0.5504], ["Ga", 0.3335, 0.0006, 0.5506], ["Ga", 0.1662, 0.1671, 0.5507], ["Ga", 0.333, 0.4997, 0.551], ["Ga", 0.5008, 0.834, 0.5502], ["Ga", 0.5001, 0.3349, 0.551], ["Ga", 0.6675, 0.6666, 0.5517], ["Ga", 0.8336, 0.0, 0.5505], ["Ga", 0.667, 0.1669, 0.55], ["Ga", 0.8345, 0.5029, 0.5516], ["Ga", 0.9982, 0.8323, 0.5515], ["Ga", 0.0008, 0.3341, 0.5504], ["N", 0.0, 0.5, 0.5369], ["N", 0.1667, 0.8333, 0.5369], ["N", 0.0, 0.0, 0.5369], ["N", 0.1667, 0.3333, 0.5369], ["N", 0.3333, 0.6667, 0.5369], ["N", 0.3333, 0.1667, 0.5369], ["N", 0.5, 0.5, 0.5369], ["N", 0.6667, 0.8333, 0.5369], ["N", 0.5, 0.0, 0.5369], ["N", 0.6667, 0.3333, 0.5369], ["N", 0.8333, 0.6667, 0.5369], ["N", 0.8333, 0.1667, 0.5369], ["Ga", 0.0, 0.5, 0.4946], ["Ga", 0.1667, 0.8333, 0.4946], ["Ga", 0.0, 0.0, 0.4946], ["Ga", 0.1667, 0.3333, 0.4946], ["Ga", 0.3333, 0.6667, 0.4946], ["Ga", 0.3333, 0.1667, 0.4946], ["Ga", 0.5, 0.5, 0.4946], ["Ga", 0.6667, 0.8333, 0.4946], ["Ga", 0.5, 0.0, 0.4946], ["Ga", 0.6667, 0.3333, 0.4946], ["Ga", 0.8333, 0.6667, 0.4946], ["Ga", 0.8333, 0.1667, 0.4946], ["N", 0.1667, 0.6667, 0.4807], ["N", 0.3333, 1.0, 0.4807], ["N", 0.1667, 0.1667, 0.4807], ["N", 0.3333, 0.5, 0.4807], ["N", 0.5, 0.8333, 0.4807], ["N", 0.5, 0.3333, 0.4807], ["N", 0.6667, 0.6667, 0.4807], ["N", 0.8333, 1.0, 0.4807], ["N", 0.6667, 0.1667, 0.4807], ["N", 0.8333, 0.5, 0.4807], ["N", 0.0, 0.8333, 0.4807], ["N", 1.0, 0.3333, 0.4807], ["Ga", 0.1667, 0.6667, 0.4384], ["Ga", 0.3333, 1.0, 0.4384], ["Ga", 0.1667, 0.1667, 0.4384], ["Ga", 0.3333, 0.5, 0.4384], ["Ga", 0.5, 0.8333, 0.4384], ["Ga", 0.5, 0.3333, 0.4384], ["Ga", 0.6667, 0.6667, 0.4384], ["Ga", 0.8333, 1.0, 0.4384], ["Ga", 0.6667, 0.1667, 0.4384], ["Ga", 0.8333, 0.5, 0.4384], ["Ga", 0.0, 0.8333, 0.4384], ["Ga", 1.0, 0.3333, 0.4384], ["N", 0.0, 0.5, 0.4245], ["N", 0.1667, 0.8333, 0.4245], ["N", 0.0, 0.0, 0.4245], ["N", 0.1667, 0.3333, 0.4245], ["N", 0.3333, 0.6667, 0.4245], ["N", 0.3333, 0.1667, 0.4245], ["N", 0.5, 0.5, 0.4245], ["N", 0.6667, 0.8333, 0.4245], ["N", 0.5, 0.0, 0.4245], ["N", 0.6667, 0.3333, 0.4245], ["N", 0.8333, 0.6667, 0.4245], ["N", 0.8333, 0.1667, 0.4245], ["Ga", 0.0, 0.5, 0.3822], ["Ga", 0.1667, 0.8333, 0.3822], ["Ga", 0.0, 0.0, 0.3822], ["Ga", 0.1667, 0.3333, 0.3822], ["Ga", 0.3333, 0.6667, 0.3822], ["Ga", 0.3333, 0.1667, 0.3822], ["Ga", 0.5, 0.5, 0.3822], ["Ga", 0.6667, 0.8333, 0.3822], ["Ga", 0.5, 0.0, 0.3822], ["Ga", 0.6667, 0.3333, 0.3822], ["Ga", 0.8333, 0.6667, 0.3822], ["Ga", 0.8333, 0.1667, 0.3822], ["N", 0.1667, 0.6667, 0.3683], ["N", 0.3333, 1.0, 0.3683], ["N", 0.1667, 0.1667, 0.3683], ["N", 0.3333, 0.5, 0.3683], ["N", 0.5, 0.8333, 0.3683], ["N", 0.5, 0.3333, 0.3683], ["N", 0.6667, 0.6667, 0.3683], ["N", 0.8333, 1.0, 0.3683], ["N", 0.6667, 0.1667, 0.3683], ["N", 0.8333, 0.5, 0.3683], ["N", 0.0, 0.8333, 0.3683], ["N", 1.0, 0.3333, 0.3683], ["H", 0.3333, 1.0, 0.3463], ["H", 0.1667, 0.1667, 0.3463], ["H", 0.3333, 0.5, 0.3463], ["H", 0.5, 0.8333, 0.3463], ["H", 0.6667, 0.6667, 0.3463], ["H", 0.6667, 0.1667, 0.3463], ["H", 0.8333, 0.5, 0.3463], ["H", 0.0, 0.8333, 0.3463], ["H", 1.0, 0.3333, 0.3463], ["Ga", 0.9972, 0.4966, 0.9998], ["Ga", 0.1615, 0.8311, 0.9992], ["Ga", 0.999, 0.9999, 0.999], ["Ga", 0.1654, 0.3317, 0.9992], ["Ga", 0.3297, 0.6651, 0.0013], ["Ga", 0.3307, 0.1631, 0.9951], ["Ga", 0.4986, 0.4992, 0.0005], ["Ga", 0.668, 0.8338, 0.0016], ["Ga", 0.4981, 0.9981, 0.0074], ["Ga", 0.6666, 0.3336, 0.0001], ["Ga", 0.8325, 0.6646, 0.0012], ["Ga", 0.8334, 0.1654, 0.9993], ["N", 0.163, 0.6668, 0.0139], ["N", 0.3298, 0.9976, 0.013], ["N", 0.1679, 0.1657, 0.0128], ["N", 0.3321, 0.4973, 0.0142], ["N", 0.4983, 0.8319, 0.0152], ["N", 0.4959, 0.329, 0.0124], ["N", 0.6655, 0.6644, 0.0144], ["N", 0.8335, 0.9994, 0.0142], ["N", 0.6657, 0.1663, 0.0138], ["N", 0.8322, 0.4971, 0.0147], ["N", 0.9978, 0.8338, 0.0139], ["N", 0.0, 0.3329, 0.0141], ["Ga", 0.1657, 0.6667, 0.056], ["Ga", 0.3307, 0.0002, 0.0563], ["Ga", 0.1671, 0.1668, 0.0551], ["Ga", 0.3328, 0.4987, 0.0562], ["Ga", 0.4998, 0.8317, 0.0575], ["Ga", 0.4986, 0.332, 0.0552], ["Ga", 0.6666, 0.6659, 0.0565], ["Ga", 0.8343, 0.0004, 0.0561], ["Ga", 0.6689, 0.1686, 0.0568], ["Ga", 0.8338, 0.4998, 0.0564], ["Ga", 0.9996, 0.8339, 0.056], ["Ga", 0.0008, 0.3337, 0.0559], ["N", 0.0, 0.5, 0.07], ["N", 0.1667, 0.8333, 0.07], ["N", 0.0, 0.0, 0.07], ["N", 0.1667, 0.3333, 0.07], ["N", 0.3333, 0.6667, 0.07], ["N", 0.3333, 0.1667, 0.07], ["N", 0.5, 0.5, 0.07], ["N", 0.6667, 0.8333, 0.07], ["N", 0.5, 0.0, 0.07], ["N", 0.6667, 0.3333, 0.07], ["N", 0.8333, 0.6667, 0.07], ["N", 0.8333, 0.1667, 0.07], ["Ga", 0.0, 0.5, 0.1124], ["Ga", 0.1667, 0.8333, 0.1124], ["Ga", 0.0, 0.0, 0.1124], ["Ga", 0.1667, 0.3333, 0.1124], ["Ga", 0.3333, 0.6667, 0.1124], ["Ga", 0.3333, 0.1667, 0.1124], ["Ga", 0.5, 0.5, 0.1124], ["Ga", 0.6667, 0.8333, 0.1124], ["Ga", 0.5, 0.0, 0.1124], ["Ga", 0.6667, 0.3333, 0.1124], ["Ga", 0.8333, 0.6667, 0.1124], ["Ga", 0.8333, 0.1667, 0.1124], ["N", 0.1667, 0.6667, 0.1262], ["N", 0.3333, 1.0, 0.1262], ["N", 0.1667, 0.1667, 0.1262], ["N", 0.3333, 0.5, 0.1262], ["N", 0.5, 0.8333, 0.1262], ["N", 0.5, 0.3333, 0.1262], ["N", 0.6667, 0.6667, 0.1262], ["N", 0.8333, 1.0, 0.1262], ["N", 0.6667, 0.1667, 0.1262], ["N", 0.8333, 0.5, 0.1262], ["N", 0.0, 0.8333, 0.1262], ["N", 1.0, 0.3333, 0.1262], ["Ga", 0.1667, 0.6667, 0.1685], ["Ga", 0.3333, 1.0, 0.1685], ["Ga", 0.1667, 0.1667, 0.1685], ["Ga", 0.3333, 0.5, 0.1685], ["Ga", 0.5, 0.8333, 0.1685], ["Ga", 0.5, 0.3333, 0.1685], ["Ga", 0.6667, 0.6667, 0.1685], ["Ga", 0.8333, 1.0, 0.1685], ["Ga", 0.6667, 0.1667, 0.1685], ["Ga", 0.8333, 0.5, 0.1685], ["Ga", 0.0, 0.8333, 0.1685], ["Ga", 1.0, 0.3333, 0.1685], ["N", 0.0, 0.5, 0.1824], ["N", 0.1667, 0.8333, 0.1824], ["N", 0.0, 0.0, 0.1824], ["N", 0.1667, 0.3333, 0.1824], ["N", 0.3333, 0.6667, 0.1824], ["N", 0.3333, 0.1667, 0.1824], ["N", 0.5, 0.5, 0.1824], ["N", 0.6667, 0.8333, 0.1824], ["N", 0.5, 0.0, 0.1824], ["N", 0.6667, 0.3333, 0.1824], ["N", 0.8333, 0.6667, 0.1824], ["N", 0.8333, 0.1667, 0.1824], ["Ga", 0.0, 0.5, 0.2247], ["Ga", 0.1667, 0.8333, 0.2247], ["Ga", 0.0, 0.0, 0.2247], ["Ga", 0.1667, 0.3333, 0.2247], ["Ga", 0.3333, 0.6667, 0.2247], ["Ga", 0.3333, 0.1667, 0.2247], ["Ga", 0.5, 0.5, 0.2247], ["Ga", 0.6667, 0.8333, 0.2247], ["Ga", 0.5, 0.0, 0.2247], ["Ga", 0.6667, 0.3333, 0.2247], ["Ga", 0.8333, 0.6667, 0.2247], ["Ga", 0.8333, 0.1667, 0.2247], ["N", 0.1667, 0.6667, 0.2386], ["N", 0.3333, 1.0, 0.2386], ["N", 0.1667, 0.1667, 0.2386], ["N", 0.3333, 0.5, 0.2386], ["N", 0.5, 0.8333, 0.2386], ["N", 0.5, 0.3333, 0.2386], ["N", 0.6667, 0.6667, 0.2386], ["N", 0.8333, 1.0, 0.2386], ["N", 0.6667, 0.1667, 0.2386], ["N", 0.8333, 0.5, 0.2386], ["N", 0.0, 0.8333, 0.2386], ["N", 1.0, 0.3333, 0.2386], ["H", 0.3333, 1.0, 0.2606], ["H", 0.1667, 0.1667, 0.2606], ["H", 0.3333, 0.5, 0.2606], ["H", 0.5, 0.8333, 0.2606], ["H", 0.6667, 0.6667, 0.2606], ["H", 0.6667, 0.1667, 0.2606], ["H", 0.8333, 0.5, 0.2606], ["H", 0.0, 0.8333, 0.2606], ["H", 1.0, 0.3333, 0.2606], ["Ta", 0.9822, 0.1594, 0.9363], ["Ta", 0.2187, 0.8526, 0.7868], ["O", 0.5616, 0.1757, 0.6954], ["O", 0.8633, 0.8862, 0.6999], ["Ta", 0.492, 0.6755, 0.9398], ["O", 0.4829, 0.5466, 0.6475], ["O", 0.6498, 0.4139, 0.7606], ["O", 0.8772, 0.4683, 0.7437], ["Ta", 0.1623, 0.9976, 0.9311], ["Ta", 0.4988, 0.7026, 0.6667], ["Ta", 0.1195, 0.8529, 0.8641], ["O", 0.0652, 0.6608, 0.8583], ["Ta", 0.681, 0.317, 0.728], ["Ca", 0.3279, 0.3187, 0.9223], ["Ta", 0.2513, 0.5507, 0.7958], ["N", 0.9481, 0.8439, 0.8541], ["N", 0.5979, 0.6724, 0.7031], ["O", 0.1293, 0.6335, 0.915], ["Ta", 0.8456, 0.0077, 0.6741], ["O", 0.0079, 0.1541, 0.7636], ["O", 0.1468, 0.3167, 0.6482], ["O", 0.6353, 0.8122, 0.9632], ["N", 0.3391, 0.5358, 0.913], ["O", 0.0073, 0.0131, 0.9587], ["Ca", 0.525, 0.8951, 0.8208], ["O", 0.2455, 0.9764, 0.8938], ["O", 0.6129, 0.0199, 0.8622], ["O", 0.381, 0.5283, 0.8249], ["O", 0.0204, 0.4854, 0.646], ["N", 0.3063, 0.1247, 0.9552], ["O", 0.0014, 0.505, 0.9597], ["O", 0.6525, 0.6499, 0.9133], ["Ta", 0.7694, 0.6541, 0.6968], ["O", 0.8363, 0.3141, 0.6923], ["O", 0.2138, 0.9128, 0.8286], ["N", 0.2942, 0.7346, 0.8028], ["O", 0.696, 0.4639, 0.7016], ["N", 0.33, 0.6469, 0.9615], ["O", 0.1606, 0.3313, 0.9585], ["Ta", 0.5292, 0.0223, 0.7554], ["O", 0.5279, 0.8141, 0.9088], ["Ta", 0.4916, 0.7165, 0.731], ["Ca", 0.8258, 0.9211, 0.7524], ["Ca", 0.8258, 0.3202, 0.9254], ["N", 0.8296, 0.6933, 0.6554], ["N", 0.8209, 0.5332, 0.9111], ["O", 0.2901, 0.2967, 0.7015], ["Ta", 0.1099, 0.1119, 0.7907], ["O", 0.1252, 0.1278, 0.9122], ["O", 0.6741, 0.3481, 0.9601], ["O", 0.2278, 0.0446, 0.7783], ["Ta", 0.6791, 0.9338, 0.8854], ["N", 0.5982, 0.8906, 0.7511], ["O", 0.9857, 0.7287, 0.701], ["Ta", 0.026, 0.8498, 0.6676], ["O", 0.4936, 0.1716, 0.7425], ["O", 0.1243, 0.4845, 0.7639], ["O", 0.5214, 0.0234, 0.6455], ["Ta", 0.1802, 0.5092, 0.9331], ["O", 0.803, 0.6912, 0.7422], ["Ca", 0.449, 0.2562, 0.7807], ["Ta", 0.8364, 0.5879, 0.7708], ["O", 0.7251, 0.1857, 0.7481], ["N", 0.8511, 0.1681, 0.9598], ["O", 0.3393, 0.3596, 0.8723], ["N", 0.9939, 0.8039, 0.9082], ["O", 0.1731, 0.0089, 0.6896], ["N", 0.9982, 0.0026, 0.6482], ["O", 0.3593, 0.7111, 0.6442], ["Ta", 0.9897, 0.6633, 0.9342], ["O", 0.3833, 0.5767, 0.7592], ["O", 0.7245, 0.5614, 0.8589], ["O", 0.161, 0.832, 0.6464], ["N", 0.3943, 0.7436, 0.7004], ["O", 0.8455, 0.171, 0.6456], ["O", 0.1255, 0.4637, 0.7024], ["Ta", 0.9642, 0.4818, 0.8391], ["O", 0.8577, 0.4664, 0.8057], ["O", 0.3267, 0.194, 0.6455], ["O", 0.4514, 0.2907, 0.8283], ["O", 0.3253, 0.8844, 0.7503], ["Ca", 0.6148, 0.3293, 0.8637], ["N", 0.6971, 0.7986, 0.8624], ["Ta", 0.8092, 0.7023, 0.8855], ["O", 0.126, 0.827, 0.9592], ["Ca", 0.3548, 0.93, 0.68], ["O", 0.5415, 0.3503, 0.9095], ["O", 0.001, 0.1736, 0.6912], ["O", 0.6696, 0.8501, 0.648], ["Ca", 0.4731, 0.5931, 0.8722], ["O", 0.9545, 0.9254, 0.7964], ["Ta", 0.1946, 0.1827, 0.6721], ["Ta", 0.6613, 0.4826, 0.9359], ["O", 0.0307, 0.3346, 0.9148], ["O", 0.5129, 0.5122, 0.9589], ["Ca", 0.1997, 0.3593, 0.737], ["O", 0.5087, 0.0497, 0.7937], ["N", 0.0424, 0.7198, 0.7745], ["O", 0.8317, 0.6406, 0.9617], ["O", 0.6883, 0.3217, 0.6435], ["Ca", 0.9153, 0.3203, 0.7766], ["Ta", 0.8025, 0.8084, 0.8232], ["Ta", 0.3094, 0.3302, 0.8337], ["O", 0.1292, 0.1596, 0.8308], ["Ca", 0.1022, 0.6285, 0.7286], ["O", 0.751, 0.6479, 0.8012], ["Ta", 0.6754, 0.1771, 0.666], ["Ta", 0.0127, 0.3582, 0.6732], ["N", 0.0891, 0.4322, 0.8221], ["O", 0.8411, 0.0537, 0.9058], ["O", 0.2692, 0.3084, 0.7868], ["O", 0.7148, 0.8959, 0.8068], ["O", 0.8351, 0.3521, 0.8644], ["O", 0.7014, 0.0284, 0.6898]]}, "structure_after_r2scan": {"lattice_angstrom": [[9.567, 5.524, 0.0], [-9.567, 5.524, 0.0], [0.0, 0.0, 46.23]], "sites_fractional": [["Ga", 0.0012, 0.4986, 0.6073], ["Ga", 0.1658, 0.8314, 0.6053], ["Ga", 0.001, 0.9989, 0.6073], ["Ga", 0.1648, 0.3304, 0.6075], ["Ga", 0.3349, 0.6694, 0.6063], ["Ga", 0.3341, 0.1683, 0.6061], ["Ga", 0.4969, 0.5008, 0.6077], ["Ga", 0.6688, 0.834, 0.6062], ["Ga", 0.503, 0.0003, 0.6048], ["Ga", 0.6697, 0.3338, 0.6055], ["Ga", 0.8298, 0.6653, 0.6127], ["Ga", 0.8365, 0.1662, 0.6049], ["N", 0.1671, 0.6656, 0.5929], ["N", 0.334, 0.0002, 0.5931], ["N", 0.1661, 0.166, 0.5925], ["N", 0.3298, 0.4986, 0.5935], ["N", 0.5033, 0.834, 0.5919], ["N", 0.5022, 0.3367, 0.5936], ["N", 0.6674, 0.6653, 0.5943], ["N", 0.8345, 0.9984, 0.5926], ["N", 0.6698, 0.1666, 0.5915], ["N", 0.8366, 0.505, 0.5945], ["N", 0.9964, 0.8289, 0.5938], ["N", 0.0015, 0.3332, 0.5924], ["Ga", 0.1666, 0.6661, 0.5507], ["Ga", 0.3333, 0.0002, 0.5506], ["Ga", 0.166, 0.1666, 0.5508], ["Ga", 0.3326, 0.4994, 0.5511], ["Ga", 0.5008, 0.8333, 0.5503], ["Ga", 0.5004, 0.3343, 0.551], ["Ga", 0.6677, 0.6663, 0.5517], ["Ga", 0.8336, 0.9996, 0.5506], ["Ga", 0.6674, 0.1668, 0.55], ["Ga", 0.8346, 0.5024, 0.5518], ["Ga", 0.9981, 0.8319, 0.5515], ["Ga", 0.0007, 0.3337, 0.5506], ["N", 0.0, 0.5, 0.5369], ["N", 0.1667, 0.8333, 0.5369], ["N", 0.0, 0.0, 0.5369], ["N", 0.1667, 0.3333, 0.5369], ["N", 0.3333, 0.6667, 0.5369], ["N", 0.3333, 0.1667, 0.5369], ["N", 0.5, 0.5, 0.5369], ["N", 0.6667, 0.8333, 0.5369], ["N", 0.5, 0.0, 0.5369], ["N", 0.6667, 0.3333, 0.5369], ["N", 0.8333, 0.6667, 0.5369], ["N", 0.8333, 0.1667, 0.5369], ["Ga", 0.0, 0.5, 0.4946], ["Ga", 0.1667, 0.8333, 0.4946], ["Ga", 0.0, 0.0, 0.4946], ["Ga", 0.1667, 0.3333, 0.4946], ["Ga", 0.3333, 0.6667, 0.4946], ["Ga", 0.3333, 0.1667, 0.4946], ["Ga", 0.5, 0.5, 0.4946], ["Ga", 0.6667, 0.8333, 0.4946], ["Ga", 0.5, 0.0, 0.4946], ["Ga", 0.6667, 0.3333, 0.4946], ["Ga", 0.8333, 0.6667, 0.4946], ["Ga", 0.8333, 0.1667, 0.4946], ["N", 0.1667, 0.6667, 0.4807], ["N", 0.3333, 1.0, 0.4807], ["N", 0.1667, 0.1667, 0.4807], ["N", 0.3333, 0.5, 0.4807], ["N", 0.5, 0.8333, 0.4807], ["N", 0.5, 0.3333, 0.4807], ["N", 0.6667, 0.6667, 0.4807], ["N", 0.8333, 1.0, 0.4807], ["N", 0.6667, 0.1667, 0.4807], ["N", 0.8333, 0.5, 0.4807], ["N", 0.0, 0.8333, 0.4807], ["N", 1.0, 0.3333, 0.4807], ["Ga", 0.1667, 0.6667, 0.4384], ["Ga", 0.3333, 1.0, 0.4384], ["Ga", 0.1667, 0.1667, 0.4384], ["Ga", 0.3333, 0.5, 0.4384], ["Ga", 0.5, 0.8333, 0.4384], ["Ga", 0.5, 0.3333, 0.4384], ["Ga", 0.6667, 0.6667, 0.4384], ["Ga", 0.8333, 1.0, 0.4384], ["Ga", 0.6667, 0.1667, 0.4384], ["Ga", 0.8333, 0.5, 0.4384], ["Ga", 0.0, 0.8333, 0.4384], ["Ga", 1.0, 0.3333, 0.4384], ["N", 0.0, 0.5, 0.4245], ["N", 0.1667, 0.8333, 0.4245], ["N", 0.0, 0.0, 0.4245], ["N", 0.1667, 0.3333, 0.4245], ["N", 0.3333, 0.6667, 0.4245], ["N", 0.3333, 0.1667, 0.4245], ["N", 0.5, 0.5, 0.4245], ["N", 0.6667, 0.8333, 0.4245], ["N", 0.5, 0.0, 0.4245], ["N", 0.6667, 0.3333, 0.4245], ["N", 0.8333, 0.6667, 0.4245], ["N", 0.8333, 0.1667, 0.4245], ["Ga", 0.0, 0.5, 0.3822], ["Ga", 0.1667, 0.8333, 0.3822], ["Ga", 0.0, 0.0, 0.3822], ["Ga", 0.1667, 0.3333, 0.3822], ["Ga", 0.3333, 0.6667, 0.3822], ["Ga", 0.3333, 0.1667, 0.3822], ["Ga", 0.5, 0.5, 0.3822], ["Ga", 0.6667, 0.8333, 0.3822], ["Ga", 0.5, 0.0, 0.3822], ["Ga", 0.6667, 0.3333, 0.3822], ["Ga", 0.8333, 0.6667, 0.3822], ["Ga", 0.8333, 0.1667, 0.3822], ["N", 0.1667, 0.6667, 0.3683], ["N", 0.3333, 1.0, 0.3683], ["N", 0.1667, 0.1667, 0.3683], ["N", 0.3333, 0.5, 0.3683], ["N", 0.5, 0.8333, 0.3683], ["N", 0.5, 0.3333, 0.3683], ["N", 0.6667, 0.6667, 0.3683], ["N", 0.8333, 1.0, 0.3683], ["N", 0.6667, 0.1667, 0.3683], ["N", 0.8333, 0.5, 0.3683], ["N", 0.0, 0.8333, 0.3683], ["N", 1.0, 0.3333, 0.3683], ["H", 0.3333, 1.0, 0.3463], ["H", 0.1667, 0.1667, 0.3463], ["H", 0.3333, 0.5, 0.3463], ["H", 0.5, 0.8333, 0.3463], ["H", 0.6667, 0.6667, 0.3463], ["H", 0.6667, 0.1667, 0.3463], ["H", 0.8333, 0.5, 0.3463], ["H", 0.0, 0.8333, 0.3463], ["H", 1.0, 0.3333, 0.3463], ["Ga", 0.9992, 0.4999, 0.0003], ["Ga", 0.1633, 0.8338, 0.9999], ["Ga", 0.9997, 0.0036, 0.9987], ["Ga", 0.1668, 0.3349, 0.9986], ["Ga", 0.3317, 0.6671, 0.0006], ["Ga", 0.3311, 0.1652, 0.9948], ["Ga", 0.4989, 0.4996, 0.0], ["Ga", 0.6687, 0.8348, 0.0016], ["Ga", 0.4991, 1.0, 0.0069], ["Ga", 0.6679, 0.3349, 0.9998], ["Ga", 0.8318, 0.6646, 0.002], ["Ga", 0.835, 0.1684, 0.9989], ["N", 0.1659, 0.6695, 0.014], ["N", 0.3313, 0.0003, 0.0131], ["N", 0.1686, 0.1688, 0.0127], ["N", 0.3334, 0.4993, 0.0139], ["N", 0.4997, 0.8338, 0.0149], ["N", 0.4974, 0.3306, 0.0123], ["N", 0.665, 0.665, 0.0145], ["N", 0.834, 0.0016, 0.0141], ["N", 0.6668, 0.1679, 0.0137], ["N", 0.8331, 0.4977, 0.015], ["N", 0.9978, 0.8359, 0.0138], ["N", 0.0022, 0.3359, 0.014], ["Ga", 0.1662, 0.667, 0.056], ["Ga", 0.3311, 0.0006, 0.0562], ["Ga", 0.1673, 0.1674, 0.0549], ["Ga", 0.3328, 0.4988, 0.0559], ["Ga", 0.4998, 0.8319, 0.0572], ["Ga", 0.4987, 0.3323, 0.055], ["Ga", 0.6662, 0.6658, 0.0564], ["Ga", 0.8345, 0.0007, 0.0559], ["Ga", 0.6689, 0.1688, 0.0566], ["Ga", 0.8337, 0.4995, 0.0565], ["Ga", 0.9995, 0.8344, 0.0559], ["Ga", 0.0012, 0.334, 0.0558], ["N", 0.0, 0.5, 0.07], ["N", 0.1667, 0.8333, 0.07], ["N", 0.0, 0.0, 0.07], ["N", 0.1667, 0.3333, 0.07], ["N", 0.3333, 0.6667, 0.07], ["N", 0.3333, 0.1667, 0.07], ["N", 0.5, 0.5, 0.07], ["N", 0.6667, 0.8333, 0.07], ["N", 0.5, 0.0, 0.07], ["N", 0.6667, 0.3333, 0.07], ["N", 0.8333, 0.6667, 0.07], ["N", 0.8333, 0.1667, 0.07], ["Ga", 0.0, 0.5, 0.1124], ["Ga", 0.1667, 0.8333, 0.1124], ["Ga", 0.0, 0.0, 0.1124], ["Ga", 0.1667, 0.3333, 0.1124], ["Ga", 0.3333, 0.6667, 0.1124], ["Ga", 0.3333, 0.1667, 0.1124], ["Ga", 0.5, 0.5, 0.1124], ["Ga", 0.6667, 0.8333, 0.1124], ["Ga", 0.5, 0.0, 0.1124], ["Ga", 0.6667, 0.3333, 0.1124], ["Ga", 0.8333, 0.6667, 0.1124], ["Ga", 0.8333, 0.1667, 0.1124], ["N", 0.1667, 0.6667, 0.1262], ["N", 0.3333, 1.0, 0.1262], ["N", 0.1667, 0.1667, 0.1262], ["N", 0.3333, 0.5, 0.1262], ["N", 0.5, 0.8333, 0.1262], ["N", 0.5, 0.3333, 0.1262], ["N", 0.6667, 0.6667, 0.1262], ["N", 0.8333, 1.0, 0.1262], ["N", 0.6667, 0.1667, 0.1262], ["N", 0.8333, 0.5, 0.1262], ["N", 0.0, 0.8333, 0.1262], ["N", 1.0, 0.3333, 0.1262], ["Ga", 0.1667, 0.6667, 0.1685], ["Ga", 0.3333, 1.0, 0.1685], ["Ga", 0.1667, 0.1667, 0.1685], ["Ga", 0.3333, 0.5, 0.1685], ["Ga", 0.5, 0.8333, 0.1685], ["Ga", 0.5, 0.3333, 0.1685], ["Ga", 0.6667, 0.6667, 0.1685], ["Ga", 0.8333, 1.0, 0.1685], ["Ga", 0.6667, 0.1667, 0.1685], ["Ga", 0.8333, 0.5, 0.1685], ["Ga", 0.0, 0.8333, 0.1685], ["Ga", 1.0, 0.3333, 0.1685], ["N", 0.0, 0.5, 0.1824], ["N", 0.1667, 0.8333, 0.1824], ["N", 0.0, 0.0, 0.1824], ["N", 0.1667, 0.3333, 0.1824], ["N", 0.3333, 0.6667, 0.1824], ["N", 0.3333, 0.1667, 0.1824], ["N", 0.5, 0.5, 0.1824], ["N", 0.6667, 0.8333, 0.1824], ["N", 0.5, 0.0, 0.1824], ["N", 0.6667, 0.3333, 0.1824], ["N", 0.8333, 0.6667, 0.1824], ["N", 0.8333, 0.1667, 0.1824], ["Ga", 0.0, 0.5, 0.2247], ["Ga", 0.1667, 0.8333, 0.2247], ["Ga", 0.0, 0.0, 0.2247], ["Ga", 0.1667, 0.3333, 0.2247], ["Ga", 0.3333, 0.6667, 0.2247], ["Ga", 0.3333, 0.1667, 0.2247], ["Ga", 0.5, 0.5, 0.2247], ["Ga", 0.6667, 0.8333, 0.2247], ["Ga", 0.5, 0.0, 0.2247], ["Ga", 0.6667, 0.3333, 0.2247], ["Ga", 0.8333, 0.6667, 0.2247], ["Ga", 0.8333, 0.1667, 0.2247], ["N", 0.1667, 0.6667, 0.2386], ["N", 0.3333, 1.0, 0.2386], ["N", 0.1667, 0.1667, 0.2386], ["N", 0.3333, 0.5, 0.2386], ["N", 0.5, 0.8333, 0.2386], ["N", 0.5, 0.3333, 0.2386], ["N", 0.6667, 0.6667, 0.2386], ["N", 0.8333, 1.0, 0.2386], ["N", 0.6667, 0.1667, 0.2386], ["N", 0.8333, 0.5, 0.2386], ["N", 0.0, 0.8333, 0.2386], ["N", 1.0, 0.3333, 0.2386], ["H", 0.3333, 1.0, 0.2606], ["H", 0.1667, 0.1667, 0.2606], ["H", 0.3333, 0.5, 0.2606], ["H", 0.5, 0.8333, 0.2606], ["H", 0.6667, 0.6667, 0.2606], ["H", 0.6667, 0.1667, 0.2606], ["H", 0.8333, 0.5, 0.2606], ["H", 0.0, 0.8333, 0.2606], ["H", 1.0, 0.3333, 0.2606], ["Ta", 0.9877, 0.1767, 0.9361], ["Ta", 0.2176, 0.8329, 0.7851], ["O", 0.5613, 0.1579, 0.6958], ["O", 0.8679, 0.8689, 0.6988], ["Ta", 0.5018, 0.6837, 0.9385], ["O", 0.4788, 0.5317, 0.6468], ["O", 0.6462, 0.391, 0.7608], ["O", 0.8744, 0.4418, 0.7434], ["Ta", 0.1606, 0.0047, 0.9309], ["Ta", 0.5031, 0.6872, 0.6668], ["Ta", 0.1398, 0.8227, 0.8632], ["O", 0.1056, 0.6367, 0.8568], ["Ta", 0.6775, 0.2968, 0.7282], ["Ca", 0.3335, 0.3259, 0.9216], ["Ta", 0.2453, 0.519, 0.794], ["N", 0.9571, 0.7858, 0.8563], ["N", 0.6003, 0.6589, 0.7024], ["O", 0.133, 0.6542, 0.9149], ["Ta", 0.8461, 0.9936, 0.6752], ["O", 0.9854, 0.1147, 0.7683], ["O", 0.144, 0.3047, 0.6479], ["O", 0.6433, 0.8131, 0.963], ["N", 0.3438, 0.5487, 0.911], ["O", 0.0103, 0.0288, 0.9587], ["Ca", 0.5125, 0.858, 0.8174], ["O", 0.2297, 0.9501, 0.8951], ["O", 0.6092, 0.9972, 0.8564], ["O", 0.3819, 0.5173, 0.8238], ["O", 0.0201, 0.476, 0.6462], ["N", 0.3061, 0.132, 0.9549], ["O", 0.0111, 0.5237, 0.9605], ["O", 0.6436, 0.6409, 0.9142], ["Ta", 0.7695, 0.6351, 0.697], ["O", 0.8345, 0.2976, 0.692], ["O", 0.2261, 0.8928, 0.8283], ["N", 0.281, 0.7019, 0.7991], ["O", 0.6911, 0.4447, 0.7018], ["N", 0.3382, 0.6545, 0.9608], ["O", 0.1648, 0.343, 0.9577], ["Ta", 0.5202, 0.9987, 0.754], ["O", 0.5443, 0.8272, 0.909], ["Ta", 0.4868, 0.6898, 0.7311], ["Ca", 0.8045, 0.8747, 0.7619], ["Ca", 0.8193, 0.3121, 0.9176], ["N", 0.8302, 0.6788, 0.655], ["N", 0.8277, 0.547, 0.9098], ["O", 0.2916, 0.2887, 0.7011], ["Ta", 0.0977, 0.083, 0.795], ["O", 0.1276, 0.1357, 0.9113], ["O", 0.6732, 0.3464, 0.9598], ["O", 0.2157, 0.0214, 0.7796], ["Ta", 0.6921, 0.9514, 0.8847], ["N", 0.586, 0.8625, 0.7523], ["O", 0.9854, 0.7109, 0.7007], ["Ta", 0.0238, 0.8381, 0.6688], ["O", 0.4872, 0.1513, 0.7423], ["O", 0.1116, 0.4484, 0.7633], ["O", 0.5213, 0.0133, 0.6445], ["Ta", 0.1897, 0.5278, 0.9318], ["O", 0.7995, 0.6672, 0.7419], ["Ca", 0.4357, 0.2392, 0.7792], ["Ta", 0.8377, 0.5634, 0.7702], ["O", 0.7164, 0.1599, 0.7481], ["N", 0.8558, 0.1804, 0.9596], ["O", 0.3583, 0.3638, 0.8723], ["N", 0.9704, 0.8212, 0.9175], ["O", 0.1692, 0.9998, 0.6898], ["N", 0.9953, 0.991, 0.6481], ["O", 0.3664, 0.7112, 0.6451], ["Ta", 0.9915, 0.6695, 0.937], ["O", 0.3741, 0.5435, 0.7579], ["O", 0.69, 0.584, 0.8558], ["O", 0.1581, 0.8242, 0.6459], ["N", 0.393, 0.7196, 0.7007], ["O", 0.8449, 0.1596, 0.6457], ["O", 0.1245, 0.4473, 0.7021], ["Ta", 0.9773, 0.4623, 0.8387], ["O", 0.8721, 0.4521, 0.8056], ["O", 0.3245, 0.1847, 0.6451], ["O", 0.45, 0.2823, 0.8265], ["O", 0.3158, 0.8632, 0.7479], ["Ca", 0.6221, 0.3583, 0.861], ["N", 0.7445, 0.8287, 0.8682], ["Ta", 0.8257, 0.7168, 0.8908], ["O", 0.1307, 0.8349, 0.9603], ["Ca", 0.3512, 0.8884, 0.6765], ["O", 0.5513, 0.3483, 0.9089], ["O", 0.0016, 0.1617, 0.6918], ["O", 0.6716, 0.836, 0.6477], ["Ca", 0.493, 0.5996, 0.8708], ["O", 0.9454, 0.8995, 0.804], ["Ta", 0.1943, 0.1719, 0.6721], ["Ta", 0.6602, 0.4806, 0.9361], ["O", 0.0386, 0.355, 0.9147], ["O", 0.5115, 0.508, 0.9585], ["Ca", 0.1786, 0.3201, 0.7368], ["O", 0.4906, 0.0159, 0.7922], ["N", 0.0406, 0.703, 0.7731], ["O", 0.8257, 0.6322, 0.9629], ["O", 0.6854, 0.3089, 0.6437], ["Ca", 0.9063, 0.2875, 0.7776], ["Ta", 0.7905, 0.7553, 0.8284], ["Ta", 0.3089, 0.3207, 0.8345], ["O", 0.1353, 0.1423, 0.8343], ["Ca", 0.105, 0.6083, 0.7296], ["O", 0.7558, 0.6156, 0.8005], ["Ta", 0.6738, 0.1637, 0.6659], ["Ta", 0.011, 0.3458, 0.6729], ["N", 0.0876, 0.3944, 0.8219], ["O", 0.8412, 0.1002, 0.9045], ["O", 0.2522, 0.2844, 0.7879], ["O", 0.6813, 0.8137, 0.8093], ["O", 0.8362, 0.3504, 0.8648], ["O", 0.6946, 0.0083, 0.6886]]}, "definitions": "The barrier for holes is the channel's valence edge less the insulator's, and that for electrons is the insulator's conduction edge less the channel's. By our own rule, the glass's valence edge passes over one filled level for every 20 anions, which in oxides usually puts it 0.2 to 0.7 eV under the highest, and with nitrogen can put it further. Its conduction edge passes over up to as many empty levels that are spread over fewer than ten atoms.", "run_times": ["r²SCAN and HSE06 on the channel's crystal (4 atoms): 11 s on 16 vCPUs (Intel Xeon).", "melt, quench and vibrations of the glass with PET-MAD, 6 runs (103 atoms): 727 to 2,045 s each on 4 vCPUs (AMD EPYC, Intel Xeon).", "r²SCAN relaxation of the glass in the DFT code, 6 runs (103 atoms): 327 to 917 s each on 16 vCPUs (Intel Xeon).", "levels of the glass in the DFT code, once with HSE06 and twice with dielectric-dependent PBE0, 6 runs (103 atoms): 311 to 1,018 s each on 16 vCPUs (Intel Xeon).", "melt and quench of the insulator on the channel with PET-MAD, 10 runs (282 atoms): 662 to 3,129 s each on 16 vCPUs (AMD EPYC, Intel Xeon).", "r²SCAN relaxation of the stack in the DFT code, 10 runs (372 atoms): 605 to 873 s each on 16 vCPUs (Intel Xeon)."]}